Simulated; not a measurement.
{"series": "Films of N-terminated TiN(111) between two crystals of MoSi2(110)", "what_changes": "the film's thickness", "about": "These values are gathered from the members' own records, and the series may have further members that aren't given here. A pair of members is compared in the methods that have both. The methods disagree on it if two put it in opposite orders, each by more than any stated margin, and it's otherwise too close to tell if one is within that margin. Signs are counted likewise. A percentage is null where the mean size is within the margin. Agreement between methods doesn't show that they're right.", "quantities": [{"quantity": "the specific resistance at 300 K, in fΩ m²", "methods_and_checks": ["Landauer transmission at zero bias between perfect leads, by plane-wave DFT, with every method on one structure. The value is 1/G − (1/G₁ + 1/G₂)/2, where G₁ and G₂ are the ballistic conductances of the two leads alone. This method missed its lab check. On sharp joins of 27 pairs of elemental metals, the main method differed from the resistances measured in cold, mostly sputtered multilayers by a factor of 1.8 on average, with 16 too high, and several off by over threefold. A magnet counted by a quarter of the sum of its two spins' resistances. Without the 4 pairs that mix most in those samples the mean factor was 1.6. Where two pairs' measurements differ by over 75%, it ordered them rightly 83% of the time. Through a layer of h-BN it was many orders of magnitude under the one measurement, whose transferred sheet may not have been in clean contact. We found no usable measurement for a conducting liner, a residue or a compound's join."], "members": [{"member": "3 atomic planes of N-terminated TiN(111)", "note": "3:7:3 cells of MoSi2:TiN:MoSi2, with their closest rows of metal or Si atoms 19° apart and strains of up to 0.8%. In r²SCAN, PBEsol and LAK: a crystal has few channels. Other forms, in r²SCAN: 64.1 (0.02 J/m² higher).", "r²SCAN": 19.6, "PBEsol": 15.7, "LAK": 23.6}, {"member": "7 atomic planes of N-terminated TiN(111)", "note": "3:7:3 cells of MoSi2:TiN:MoSi2, with their closest rows of metal or Si atoms 19° apart and strains of up to 0.8%. In r²SCAN, PBEsol and LAK: a crystal has few channels. ", "r²SCAN": 13.8, "PBEsol": 11.4, "LAK": 16.7}, {"member": "11 atomic planes of N-terminated TiN(111)", "note": "3:7:3 cells of MoSi2:TiN:MoSi2, with their closest rows of metal or Si atoms 19° apart and strains of up to 0.8%. In r²SCAN, PBEsol and LAK: a crystal has few channels. ", "r²SCAN": 17.3, "PBEsol": 13.9, "LAK": 20.7}], "agreement": {"margin": 0.02, "all methods": {"on_each_member's_sign": {"agree": 3, "disagree": 0}, "on_each_pair's_order": {"agree": 3, "disagree": 0}}, "PBEsol against r²SCAN": {"on_each_member's_sign": {"agree": 3, "disagree": 0}, "on_each_pair's_order": {"agree": 3, "disagree": 0}, "mean_difference": -3.23, "mean_absolute_difference_as_percent_of_the_mean_size": 19.1, "mean_absolute_difference_in_changes_between_members_as_percent_of_their_mean_size": 25.9}, "LAK against r²SCAN": {"on_each_member's_sign": {"agree": 3, "disagree": 0}, "on_each_pair's_order": {"agree": 3, "disagree": 0}, "mean_difference": 3.43, "mean_absolute_difference_as_percent_of_the_mean_size": 20.3, "mean_absolute_difference_in_changes_between_members_as_percent_of_their_mean_size": 19.0}}}, {"quantity": "the work of adhesion (the least, where several interfaces were parted), in J/m²", "methods_and_checks": ["Plane-wave DFT, at 0 K, with the other methods as single points. Works of adhesion missed our lab check, on 12 similar pairs, nearly all with Cu. Clean cells at 0 K differed from the measurements, most of which were made hot, by 99% of their size on average (10 too high)."], "members": [{"member": "3 atomic planes of N-terminated TiN(111)", "note": "3:7:3 cells of MoSi2:TiN:MoSi2, with their closest rows of metal or Si atoms 19° apart and strains of up to 0.8%.", "r²SCAN": 2.96, "PBEsol": 3.54, "RPBE": 2.23}, {"member": "7 atomic planes of N-terminated TiN(111)", "note": "3:7:3 cells of MoSi2:TiN:MoSi2, with their closest rows of metal or Si atoms 19° apart and strains of up to 0.8%.", "r²SCAN": 2.42, "PBEsol": 3.13, "RPBE": 1.82}, {"member": "11 atomic planes of N-terminated TiN(111)", "note": "3:7:3 cells of MoSi2:TiN:MoSi2, with their closest rows of metal or Si atoms 19° apart and strains of up to 0.8%.", "r²SCAN": 2.44, "PBEsol": 3.16, "RPBE": 1.85}], "agreement": {"margin": 0.05, "all methods": {"on_each_member's_sign": {"agree": 3, "disagree": 0}, "on_each_pair's_order": {"agree": 2, "disagree": 0, "too_close_to_tell": 1}}, "PBEsol against r²SCAN": {"on_each_member's_sign": {"agree": 3, "disagree": 0}, "on_each_pair's_order": {"agree": 2, "disagree": 0, "too_close_to_tell": 1}, "mean_difference": 0.67, "mean_absolute_difference_as_percent_of_the_mean_size": 25.7, "mean_absolute_difference_in_changes_between_members_as_percent_of_their_mean_size": 25.9}, "RPBE against r²SCAN": {"on_each_member's_sign": {"agree": 3, "disagree": 0}, "on_each_pair's_order": {"agree": 2, "disagree": 0, "too_close_to_tell": 1}, "mean_difference": -0.64, "mean_absolute_difference_as_percent_of_the_mean_size": 24.6, "mean_absolute_difference_in_changes_between_members_as_percent_of_their_mean_size": 25.9}}}]}